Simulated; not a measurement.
{"formula": "BaMg(SeO4)2", "space_group": "R-3", "property": "elastic stiffness", "method": {"name": "r²SCAN, from the stresses under strains of about 1% with the atoms relaxed, at 0 K", "program": "dft", "known_error": "In our tests of r²SCAN on semiconductors and insulators without moments, the bulk modulus was typically 6% from the measured one (167 crystals), and the shear modulus 4%, mostly too high (57)."}, "notes": ["The constants are the independent ones, in Voigt's notation, with x along a and y in the plane of a and b.", "The first three moduli are a polycrystal's, as Hill's means of Reuss's and Voigt's bounds, and they give the sound speeds and the Debye temperature. The hydrostatic bulk modulus is a single crystal's, in the limit of zero pressure. The minimum conductivity is Cahill's estimate of what vibrations alone would carry in the same solid fully disordered, at high temperature, and isn't the crystal's.", "An elastically stable crystal can still have unstable vibrations.", "The remaining notes are on the crystal's structure and ground state.", "The gap in r²SCAN is typically 20 to 30% too narrow, by our tests."], "values": {"bulk_modulus_GPa": 51.5, "shear_modulus_GPa": 32.4, "young_modulus_GPa": 80.3, "poisson_ratio": 0.24, "elastically_stable": true, "elastic_constants_GPa": {"C11": 112, "C12": 31.7, "C13": 33.6, "C33": 60.6, "C44": 36.9, "C14": 13.7, "C15": -1.1}, "density_g_per_cm3": 4.49, "hydrostatic_bulk_modulus_GPa": 49.4, "bulk_modulus_bounds_GPa": [49.4, 53.6], "shear_modulus_bounds_GPa": [29.5, 35.2], "universal_anisotropy_index": 1.0, "bulk_over_shear_modulus": 1.59, "young_moduli_along_x_y_z_GPa": [84.6, 84.6, 44.9], "linear_compressibilities_along_x_y_z_per_TPa": [4.18, 4.18, 11.9], "longitudinal_sound_speed_km_per_s": 4.59, "transverse_sound_speed_km_per_s": 2.68, "mean_sound_speed_km_per_s": 2.98, "debye_temperature_K": 370, "minimum_lattice_thermal_conductivity_W_per_m_K": 0.96}, "structure": {"cell": {"a": 5.044, "c": 22.519}, "sites": [["Ba", "3a", 0, 0, 0], ["Mg", "3b", 0, 0, 0.5], ["Se", "6c", 0, 0, 0.2417], ["O", "6c", 0, 0, 0.3151], ["O", "18f", 0.0129, 0.3612, 0.8882]], "relaxed_in": "r²SCAN", "starting_structure": "a calculated one from the Alexandria database"}, "ground_state": {"method": "r²SCAN", "program": "dft", "energy_above_hull_meV_per_atom": 18, "magnetic_order": "none"}, "run_times": {"this_property": ["r²SCAN relaxation in a fixed cell for the elastic constants, 5 runs (12 atoms, 108 k-points): from 7 s (2 steps) to 14 s (4 steps) on 16 vCPUs (AMD EPYC), summing to 57 s."]}}